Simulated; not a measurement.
{"material": "IrSi on AlSb(110)", "family": "semiconductors under one contact", "design": {"semiconductor": "AlSb", "face": "(110)", "contact": "IrSi"}, "name": "IrSi on AlSb(110)", "semiconductor": "AlSb", "semiconductor_face": "(110)", "contact": "IrSi", "contact_structure": "MnP type", "contact_space_group": "Pnma", "spin": "none, so any magnetic order is left out", "terminating_element": null, "segregated_element": null, "method": "Periodic cells of alternating semiconductor and contact, each with two interfaces and its own orientation of the contact, which takes the strain. The learned potential PET-MAD chose each cell's endings and arrangement. Our DFT code then relaxed all but the semiconductor's middle in r²SCAN (PAW, 480 eV). A barrier joins r²SCAN's Fermi level to the bulk's HSE06 band edges through the electrostatic potential in that middle, with spin–orbit coupling in the valence edge. It and the interface energy are means of the cell's two interfaces. The interface energy is against the bulk semiconductor and the strained contact, whose strain energy is the learned potential's, at the chemical potentials given, which are in the middle of any range that is left free, and against the pure element for any added atoms. That with no reservoir has each cell at the potentials that favour it least, of those that the two crystals allow. A relaxation has settled once its forces are under 0.12 eV/Å and the next step promises under 0.03 eV, or once they are under 0.35 eV/Å and two steps have gained under 0.03 eV.", "check_against_measurements": {"summary": "The calculated electron barriers were compared with 84 published values, for cleanly laid metals and a few silicides on 16 semiconductors, and their difference between two semiconductors under one contact was 0.42 eV off (root mean square), or 0.38 eV without two partly finished cases. Diamond, SiC, GaN and ZnO were then set aside, as their barriers had been 0.6 to 1.2 eV off in separate checks of changing the contact, and on the other eleven it was 0.30 eV off, against 0.58 eV for predicting none, with barriers that were 0.16 eV too low on average, and nearly 0.4 eV on ZnS, ZnTe and CdTe. The difference between two contacts on one III–V crystal was worse than predicting none, and so was that between two nitrides or other such compounds on Si or Ge. On Ge, counting a later comparison, six of the seven contacts that were calculated under 0.35 eV measure 0.49 to 0.60. The ordered alloys, InAs, GaSb, AlSb, AlP, BP, BAs, BeTe, CdSe, the polar faces of CdS, compound contacts on any of these but Si and Ge, hole barriers, interface energies and the effect of changing the face are unchecked.", "properties": {"electron barrier": {"bar": "missed, with an error in a change of 0.42 eV, against a bar of 0.40 and 1.50 for predicting no change, once two partly finished cases are counted", "least_change_taken_as_resolved": "0.45 eV"}}, "failed": {"a barrier's change between two contacts on one III–V crystal": "an error in a change of 0.22 eV, against a bar of 0.40 and 0.17 for predicting no change", "a barrier's change between two nitrides or other such compounds on Si or Ge": "an error in a change of 0.36 eV, against a bar of 0.40 and 0.26 for predicting no change"}}, "notes": ["every interface is clean and at 0 K; the search lets the outer 3 to 4 Å of each crystal mix, which for a reactive metal can take up most or all of the contact, as that may be only 11 Å thick", "the search is short and can miss the lowest arrangement, and the barriers have no image lowering or band bending", "the k-mesh is shifted to leave out the zone's centre, so states at a band's very edge aren't sampled; a negative barrier means that the Fermi level lies in the band, and its size is rough", "VASP supplied the band edges' small steps from the k-mesh to the true extrema, and the spin–orbit shift"], "caution": "Some of these results are doubtful; see the notes after them.", "electron_barrier_eV": 0.99, "hole_barrier_eV": 0.58, "hse06_band_gap_eV": 1.57, "interface_energy_J_per_m2": 0.78, "interface_energy_with_no_reservoir_J_per_m2": 1.27, "values_are": "means over the cells", "cells_without_a_result": 0, "barrier_standard_error_eV": 0.21, "barrier_standard_error_is": "from these cells' scatter", "chemical_potentials_against_the_elements_eV": {"Al": -0.27, "Sb": -0.27, "Ir": -0.73, "Si": -0.73}, "cells": [{"contact_face": "(110)", "contact_strains_percent": [2.0, -1.4], "area_angstrom2": 81.0, "formula": "Al41Ir40Sb38Si35", "electron_barrier_eV": 1.27, "hole_barrier_eV": 0.3, "interface_energy_J_per_m2": 0.56, "rough_electron_barriers_at_the_semiconductors_upper_and_lower_faces_from_the_field_in_its_middle_eV": [1.44, 1.09], "k_mesh": [4, 2, 1], "largest_force_eV_per_angstrom": 0.031, "relaxation_settled": true, "thickest_mixed_layer_angstrom": 1.0, "contact_atoms": 75, "contact_atoms_over_3.6_angstrom_from_the_semiconductors": 41, "structure_from_the_learned_potential": {"lattice_angstrom": [[0.0, 6.18, 0.0], [-13.11, 0.0, 0.0], [0.266, -0.795, 40.894]], "species": ["Ir", "Ir", "Ir", "Ir", "Si", "Si", "Si", "Si", "Ir", "Ir", "Ir", "Ir", "Si", "Si", "Si", "Si", "Ir", "Ir", "Al", "Ir", "Ir", "Al", "Al", "Sb", "Al", "Al", "Sb", "Sb", "Al", "Sb", "Sb", "Al", "Sb", "Al", "Sb", "Al", "Al", "Sb", "Al", "Sb", "Sb", "Al", "Sb", "Al", "Sb", "Al", "Al", "Al", "Al", "Sb", "Sb", "Sb", "Al", "Al", "Al", "Sb", "Sb", "Sb", "Al", "Al", "Al", "Sb", "Sb", "Sb", "Al", "Al", "Al", "Sb", "Sb", "Sb", "Al", "Al", "Al", "Sb", "Sb", "Sb", "Al", "Al", "Al", "Sb", "Sb", "Sb", "Al", "Al", "Sb", "Sb", "Al", "Sb", "Sb", "Sb", "Sb", "Al", "Al", "Al", "Al", "Al", "Sb", "Sb", "Ir", "Ir", "Ir", "Ir", "Si", "Si", "Si", "Al", "Ir", "Ir", "Ir", "Ir", "Si", "Si", "Si", "Si", "Ir", "Ir", "Ir", "Ir", "Si", "Si", "Si", "Si", "Ir", "Ir", "Ir", "Ir", "Si", "Si", "Si", "Si", "Ir", "Ir", "Ir", "Ir", "Si", "Si", "Si", "Si", "Ir", "Ir", "Ir", "Ir", "Si", "Si", "Si", "Si", "Ir", "Ir", "Ir", "Ir", "Si", "Si", "Si", "Si"], "cartesian_positions_angstrom": [[-7.104, 3.193, -18.782], [-10.357, 0.096, -18.76], [-0.5, 3.151, -18.691], [-3.768, 0.03, -18.703], [-11.286, 3.984, -18.279], [-4.651, 3.977, -18.164], [-8.538, 4.962, -17.828], [-2.066, 4.775, -17.798], [-6.247, 5.696, -17.443], [-2.892, 2.553, -17.384], [-9.448, 2.75, -17.348], [-12.636, 5.708, -17.133], [-6.965, 1.809, -16.911], [-0.585, 1.731, -16.739], [-10.958, 1.058, -16.535], [-4.447, 0.85, -16.478], [-11.928, 3.103, -16.001], [-2.159, 0.115, -15.982], [-10.274, 4.849, -15.908], [-5.224, 3.054, -15.86], [-8.57, 0.504, -15.709], [-6.513, 5.072, -15.113], [-2.916, 2.397, -14.844], [-0.396, 4.778, -14.635], [-10.025, 2.339, -14.518], [-7.085, 2.275, -14.366], [-3.866, 5.005, -14.316], [-8.688, 4.718, -13.66], [0.004, 6.201, -12.271], [-2.158, 1.657, -12.246], [-10.897, 1.562, -12.043], [-4.282, 0.063, -11.93], [-6.54, 1.502, -11.871], [-8.762, 0.078, -11.53], [-0.014, 4.718, -9.978], [-2.137, 3.094, -9.948], [-11.003, 3.102, -9.857], [-4.316, 4.629, -9.822], [-6.514, 3.123, -9.77], [-8.763, 4.528, -9.586], [-2.158, 1.581, -7.708], [-0.019, 6.155, -7.688], [-10.974, 1.554, -7.665], [-4.325, 6.189, -7.64], [-6.523, 1.527, -7.63], [-8.762, 0.058, -7.568], [-10.925, 3.09, -5.463], [-6.555, 3.09, -5.463], [-2.185, 3.09, -5.463], [-13.11, 4.635, -5.463], [-8.74, 4.635, -5.463], [-4.37, 4.635, -5.463], [-8.74, 0.0, -3.278], [-4.37, 0.0, -3.278], [-13.11, 0.0, -3.278], [-10.925, 1.545, -3.278], [-6.555, 1.545, -3.278], [-2.185, 1.545, -3.278], [-6.555, 3.09, -1.092], [-2.185, 3.09, -1.092], [-10.925, 3.09, -1.092], [-8.74, 4.635, -1.092], [-4.37, 4.635, -1.092], [0.0, 4.635, -1.092], [-4.37, 0.0, 1.092], [-13.11, 0.0, 1.092], [-8.74, 0.0, 1.092], [-6.555, 1.545, 1.092], [-2.185, 1.545, 1.092], [-10.925, 1.545, 1.092], [-2.185, 3.09, 3.278], [-10.925, 3.09, 3.278], [-6.555, 3.09, 3.278], [-4.37, 4.635, 3.278], [0.0, 4.635, 3.278], [-8.74, 4.635, 3.278], [-13.11, 0.0, 5.463], [-8.74, 0.0, 5.463], [-4.37, 0.0, 5.463], [-2.185, 1.545, 5.463], [-10.925, 1.545, 5.463], [-6.555, 1.545, 5.463], [-6.584, 3.341, 7.38], [-10.831, 3.16, 7.619], [-0.016, 4.561, 7.66], [-4.314, 4.661, 7.681], [-2.218, 3.005, 7.729], [-8.736, 4.829, 7.786], [-6.298, 1.608, 9.285], [-10.934, 1.312, 9.61], [-2.298, 1.206, 9.801], [-13.099, 5.896, 10.021], [-4.835, 5.719, 10.183], [-8.263, 0.26, 10.334], [-11.719, 3.232, 11.279], [-5.312, 2.941, 11.31], [-2.483, 4.253, 11.398], [-9.001, 4.02, 11.38], [-6.621, 5.026, 11.945], [-9.723, 1.6, 12.113], [-3.163, 1.816, 12.262], [-0.023, 4.942, 12.272], [-0.916, 0.989, 12.68], [-7.417, 1.016, 12.752], [-11.371, 0.135, 12.975], [-4.795, 0.1, 13.02], [-12.267, 2.368, 13.576], [-8.958, 5.456, 13.634], [-5.696, 2.433, 13.68], [-2.412, 5.513, 13.738], [-9.913, 3.213, 14.035], [-3.336, 3.292, 14.116], [-7.215, 4.094, 14.39], [-0.705, 4.009, 14.488], [-11.467, 4.89, 14.895], [-8.21, 1.83, 14.922], [-1.619, 1.832, 14.961], [-4.87, 4.882, 15.076], [-12.296, 0.936, 15.497], [-5.738, 0.925, 15.529], [-3.144, 0.145, 15.937], [-9.707, 0.101, 15.867], [-0.709, 5.458, 16.387], [-7.293, 5.456, 16.379], [-4.024, 2.358, 16.402], [-10.584, 2.35, 16.367], [-1.569, 3.2, 16.942], [-8.117, 3.194, 16.896], [-12.057, 4.085, 17.296], [-5.532, 4.086, 17.324], [-9.608, 4.924, 17.82], [-3.041, 4.927, 17.856], [-12.928, 1.835, 17.836], [-6.376, 1.842, 17.849], [-10.48, 0.994, 18.339], [-3.904, 1.012, 18.374], [-1.278, 0.09, 18.759], [-7.852, 0.09, 18.75], [-11.943, 5.427, 19.264], [-5.378, 5.445, 19.267], [-2.138, 2.351, 19.298], [-8.734, 2.354, 19.242], [-12.814, 3.184, 19.8], [-6.236, 3.198, 19.799], [-10.183, 4.085, 20.169], [-3.624, 4.094, 20.203], [-7.704, 4.94, 20.744], [-1.163, 4.917, 20.729], [-11.059, 1.819, 20.695], [-4.457, 1.839, 20.725], [-8.611, 1.033, 21.222], [-2.013, 0.972, 21.242], [-12.523, 0.067, 21.679], [-5.966, 0.176, 21.548]]}, "structure_relaxed_in_r2scan": {"lattice_angstrom": [[0.0, 6.18, 0.0], [-13.11, 0.0, 0.0], [-0.088, -0.779, 40.717]], "species": ["Ir", "Ir", "Ir", "Ir", "Si", "Si", "Si", "Si", "Ir", "Ir", "Ir", "Ir", "Si", "Si", "Si", "Si", "Ir", "Ir", "Al", "Ir", "Ir", "Al", "Al", "Sb", "Al", "Al", "Sb", "Sb", "Al", "Sb", "Sb", "Al", "Sb", "Al", "Sb", "Al", "Al", "Sb", "Al", "Sb", "Sb", "Al", "Sb", "Al", "Sb", "Al", "Al", "Al", "Al", "Sb", "Sb", "Sb", "Al", "Al", "Al", "Sb", "Sb", "Sb", "Al", "Al", "Al", "Sb", "Sb", "Sb", "Al", "Al", "Al", "Sb", "Sb", "Sb", "Al", "Al", "Al", "Sb", "Sb", "Sb", "Al", "Al", "Al", "Sb", "Sb", "Sb", "Al", "Al", "Sb", "Sb", "Al", "Sb", "Sb", "Sb", "Sb", "Al", "Al", "Al", "Al", "Al", "Sb", "Sb", "Ir", "Ir", "Ir", "Ir", "Si", "Si", "Si", "Al", "Ir", "Ir", "Ir", "Ir", "Si", "Si", "Si", "Si", "Ir", "Ir", "Ir", "Ir", "Si", "Si", "Si", "Si", "Ir", "Ir", "Ir", "Ir", "Si", "Si", "Si", "Si", "Ir", "Ir", "Ir", "Ir", "Si", "Si", "Si", "Si", "Ir", "Ir", "Ir", "Ir", "Si", "Si", "Si", "Si", "Ir", "Ir", "Ir", "Ir", "Si", "Si", "Si", "Si"], "cartesian_positions_angstrom": [[-7.048, 3.188, -18.721], [-10.26, 0.117, -18.674], [-0.442, 3.171, -18.684], [-3.731, 0.014, -18.669], [-11.195, 3.982, -18.306], [-4.611, 3.993, -18.125], [-8.49, 4.927, -17.777], [-2.055, 4.744, -17.769], [-6.215, 5.682, -17.379], [-2.858, 2.511, -17.357], [-9.416, 2.764, -17.252], [-12.623, 5.7, -17.156], [-6.946, 1.775, -16.872], [-0.598, 1.691, -16.776], [-10.991, 1.058, -16.503], [-4.445, 0.848, -16.439], [-11.963, 3.116, -16.052], [-2.144, 0.07, -15.936], [-10.267, 4.836, -15.93], [-5.213, 3.034, -15.832], [-8.59, 0.484, -15.723], [-6.506, 5.048, -15.056], [-2.987, 2.347, -14.812], [-0.319, 4.817, -14.662], [-10.039, 2.366, -14.546], [-7.118, 2.298, -14.359], [-3.83, 4.92, -14.248], [-8.72, 4.709, -13.657], [0.006, 6.191, -12.249], [-2.184, 1.62, -12.248], [-10.909, 1.571, -12.073], [-4.341, 0.052, -11.946], [-6.582, 1.522, -11.866], [-8.785, 0.087, -11.537], [-0.025, 4.701, -9.968], [-2.168, 3.099, -9.962], [-11.007, 3.086, -9.862], [-4.344, 4.639, -9.822], [-6.535, 3.127, -9.757], [-8.782, 4.537, -9.602], [-2.172, 1.583, -7.713], [-0.029, 6.157, -7.685], [-10.98, 1.55, -7.661], [-4.335, 6.19, -7.638], [-6.537, 1.527, -7.626], [-8.769, 0.047, -7.57], [-10.925, 3.09, -5.463], [-6.555, 3.09, -5.463], [-2.185, 3.09, -5.463], [-13.11, 4.635, -5.463], [-8.74, 4.635, -5.463], [-4.37, 4.635, -5.463], [-8.74, 0.0, -3.278], [-4.37, 0.0, -3.278], [-13.11, 0.0, -3.278], [-10.925, 1.545, -3.278], [-6.555, 1.545, -3.278], [-2.185, 1.545, -3.278], [-6.555, 3.09, -1.092], [-2.185, 3.09, -1.092], [-10.925, 3.09, -1.092], [-8.74, 4.635, -1.092], [-4.37, 4.635, -1.092], [0.0, 4.635, -1.092], [-4.37, 0.0, 1.092], [-13.11, 0.0, 1.092], [-8.74, 0.0, 1.092], [-6.555, 1.545, 1.092], [-2.185, 1.545, 1.092], [-10.925, 1.545, 1.092], [-2.185, 3.09, 3.278], [-10.925, 3.09, 3.278], [-6.555, 3.09, 3.278], [-4.37, 4.635, 3.278], [0.0, 4.635, 3.278], [-8.74, 4.635, 3.278], [-13.11, 0.0, 5.463], [-8.74, 0.0, 5.463], [-4.37, 0.0, 5.463], [-2.185, 1.545, 5.463], [-10.925, 1.545, 5.463], [-6.555, 1.545, 5.463], [-6.545, 3.329, 7.368], [-10.764, 3.163, 7.631], [0.045, 4.572, 7.697], [-4.271, 4.635, 7.66], [-2.163, 2.996, 7.732], [-8.67, 4.85, 7.781], [-6.226, 1.601, 9.279], [-10.872, 1.352, 9.688], [-2.27, 1.204, 9.842], [-13.044, 5.908, 10.08], [-4.882, 5.641, 10.133], [-8.228, 0.31, 10.35], [-11.633, 3.297, 11.335], [-5.255, 2.931, 11.313], [-2.41, 4.314, 11.393], [-8.906, 4.036, 11.34], [-6.547, 5.024, 12.024], [-9.595, 1.629, 12.202], [-3.046, 1.855, 12.296], [0.05, 4.968, 12.378], [-0.841, 1.001, 12.733], [-7.305, 0.992, 12.737], [-11.3, 0.194, 13.015], [-4.717, 0.16, 13.02], [-12.196, 2.397, 13.612], [-8.95, 5.482, 13.654], [-5.628, 2.453, 13.675], [-2.386, 5.529, 13.78], [-9.889, 3.287, 14.033], [-3.32, 3.32, 14.143], [-7.205, 4.053, 14.387], [-0.706, 3.978, 14.51], [-11.495, 4.911, 14.926], [-8.198, 1.827, 14.868], [-1.604, 1.834, 15.01], [-4.908, 4.897, 15.066], [-12.336, 0.918, 15.483], [-5.762, 0.925, 15.504], [-3.204, 0.205, 15.92], [-9.754, 0.187, 15.828], [-0.82, 5.477, 16.353], [-7.409, 5.496, 16.281], [-4.087, 2.392, 16.403], [-10.636, 2.404, 16.294], [-1.687, 3.264, 16.931], [-8.226, 3.253, 16.834], [-12.192, 4.048, 17.247], [-5.667, 4.083, 17.286], [-9.779, 4.926, 17.705], [-3.214, 4.915, 17.804], [-13.062, 1.809, 17.719], [-6.54, 1.827, 17.738], [-10.644, 0.964, 18.243], [-4.067, 0.981, 18.34], [-1.467, 0.142, 18.69], [-8.051, 0.137, 18.653], [-12.172, 5.462, 19.138], [-5.581, 5.466, 19.212], [-2.308, 2.382, 19.241], [-8.951, 2.393, 19.112], [-13.037, 3.248, 19.668], [-6.474, 3.206, 19.698], [-10.423, 4.095, 20.059], [-3.882, 4.04, 20.114], [-7.978, 4.931, 20.601], [-1.435, 4.904, 20.609], [-11.343, 1.808, 20.498], [-4.697, 1.804, 20.648], [-8.883, 1.036, 21.082], [-2.297, 0.918, 21.127], [-12.802, 0.102, 21.509], [-6.284, 0.195, 21.434]]}}, {"contact_face": "(100)", "contact_strains_percent": [0.7, -1.4], "area_angstrom2": 81.0, "formula": "Al41Ir41Sb39Si34", "electron_barrier_eV": 1.12, "hole_barrier_eV": 0.45, "interface_energy_J_per_m2": 0.78, "k_mesh": [4, 2, 1], "largest_force_eV_per_angstrom": 0.07, "relaxation_settled": true, "thickest_mixed_layer_angstrom": 1.3, "contact_atoms": 75, "contact_atoms_over_3.6_angstrom_from_the_semiconductors": 47, "structure_from_the_learned_potential": {"lattice_angstrom": [[0.0, 6.18, 0.0], [-13.11, 0.0, 0.0], [2.414, 0.408, 40.958]], "species": ["Ir", "Ir", "Ir", "Ir", "Ir", "Ir", "Ir", "Ir", "Si", "Si", "Si", "Si", "Si", "Si", "Si", "Si", "Ir", "Ir", "Ir", "Ir", "Ir", "Ir", "Ir", "Ir", "Al", "Al", "Al", "Al", "Al", "Sb", "Sb", "Sb", "Sb", "Sb", "Sb", "Al", "Al", "Al", "Al", "Al", "Al", "Sb", "Sb", "Sb", "Sb", "Sb", "Sb", "Al", "Al", "Al", "Al", "Al", "Al", "Sb", "Sb", "Sb", "Al", "Al", "Al", "Sb", "Sb", "Sb", "Al", "Al", "Al", "Sb", "Sb", "Sb", "Al", "Al", "Al", "Sb", "Sb", "Sb", "Al", "Al", "Al", "Sb", "Sb", "Sb", "Al", "Al", "Al", "Sb", "Sb", "Sb", "Al", "Sb", "Sb", "Sb", "Al", "Al", "Al", "Sb", "Al", "Sb", "Sb", "Al", "Ir", "Sb", "Sb", "Sb", "Al", "Al", "Al", "Si", "Si", "Ir", "Ir", "Ir", "Ir", "Ir", "Ir", "Ir", "Ir", "Si", "Si", "Si", "Si", "Si", "Si", "Si", "Si", "Ir", "Ir", "Ir", "Ir", "Ir", "Ir", "Ir", "Ir", "Si", "Si", "Si", "Si", "Si", "Si", "Si", "Si", "Ir", "Ir", "Ir", "Ir", "Ir", "Ir", "Ir", "Ir", "Si", "Si", "Si", "Si", "Si", "Si", "Si", "Si"], "cartesian_positions_angstrom": [[-1.802, 2.679, -18.906], [-11.704, 2.666, -18.881], [-0.182, 0.168, -18.874], [-3.479, 0.127, -18.751], [-10.119, 0.138, -18.746], [-5.161, 2.636, -18.688], [-6.849, 0.085, -18.639], [-8.508, 2.635, -18.686], [-0.195, 4.143, -17.924], [-3.429, 4.06, -17.837], [-10.175, 4.106, -17.759], [-6.822, 3.967, -17.563], [-1.769, 1.101, -17.107], [-11.778, 1.113, -17.035], [-5.045, 0.964, -16.824], [-8.579, 1.018, -16.793], [-1.707, 3.297, -16.153], [-11.866, 3.322, -16.064], [-0.257, 5.759, -16.055], [-4.845, 3.259, -15.978], [-6.835, 5.779, -15.931], [-3.218, 5.755, -15.988], [-8.736, 3.285, -15.946], [-10.327, 5.764, -15.943], [-6.781, 2.023, -14.962], [-0.252, 1.745, -14.893], [-3.237, 1.789, -14.841], [-10.341, 1.826, -14.742], [-11.86, 4.946, -14.158], [-5.024, 5.048, -14.152], [-8.592, 5.034, -14.077], [-1.705, 4.77, -14.016], [-2.137, 1.517, -12.179], [-6.588, 1.729, -12.101], [-10.879, 1.606, -12.035], [-12.97, 6.049, -12.036], [-4.454, 0.138, -11.834], [-8.687, 0.135, -11.71], [-2.175, 3.068, -9.944], [-10.932, 3.134, -9.847], [-6.553, 3.12, -9.842], [-4.356, 4.619, -9.804], [-0.019, 4.629, -9.8], [-8.729, 4.626, -9.698], [-2.186, 1.572, -7.697], [-10.939, 1.558, -7.67], [-6.532, 1.549, -7.669], [-4.349, 6.184, -7.63], [-0.018, 6.192, -7.631], [-8.742, 0.051, -7.584], [-10.925, 3.09, -5.463], [-6.555, 3.09, -5.463], [-2.185, 3.09, -5.463], [-13.11, 4.635, -5.463], [-8.74, 4.635, -5.463], [-4.37, 4.635, -5.463], [-8.74, 0.0, -3.278], [-4.37, 0.0, -3.278], [-13.11, 0.0, -3.278], [-10.925, 1.545, -3.278], [-6.555, 1.545, -3.278], [-2.185, 1.545, -3.278], [-6.555, 3.09, -1.092], [-2.185, 3.09, -1.092], [-10.925, 3.09, -1.092], [-8.74, 4.635, -1.092], [-4.37, 4.635, -1.092], [0.0, 4.635, -1.092], [-4.37, 0.0, 1.092], [-13.11, 0.0, 1.092], [-8.74, 0.0, 1.092], [-6.555, 1.545, 1.092], [-2.185, 1.545, 1.092], [-10.925, 1.545, 1.092], [-2.185, 3.09, 3.278], [-10.925, 3.09, 3.278], [-6.555, 3.09, 3.278], [-4.37, 4.635, 3.278], [0.0, 4.635, 3.278], [-8.74, 4.635, 3.278], [-13.11, 0.0, 5.463], [-8.74, 0.0, 5.463], [-4.37, 0.0, 5.463], [-2.185, 1.545, 5.463], [-10.925, 1.545, 5.463], [-6.555, 1.545, 5.463], [-10.925, 3.29, 7.432], [-4.376, 4.48, 7.533], [-0.039, 4.708, 7.673], [-8.703, 4.719, 7.685], [-2.151, 3.029, 7.721], [-6.604, 3.02, 7.731], [-4.378, 6.101, 9.578], [-10.891, 2.518, 9.902], [-12.914, 0.02, 9.923], [-2.17, 1.41, 9.907], [-6.582, 1.404, 9.928], [-8.944, -0.003, 9.974], [-10.951, 0.461, 11.356], [-0.954, 4.478, 11.883], [-7.805, 4.427, 11.915], [-4.349, 4.497, 11.876], [-10.921, 4.231, 12.041], [-2.679, 1.478, 12.63], [-5.991, 1.458, 12.639], [-12.556, 1.35, 12.952], [-9.357, 1.208, 13.058], [-2.694, 3.69, 13.81], [-5.979, 3.685, 13.804], [-12.644, 3.558, 13.876], [-4.302, 6.171, 13.855], [-1.164, 6.131, 13.914], [-9.278, 3.534, 13.901], [-7.502, 6.121, 13.901], [-11.088, 6.018, 14.034], [-4.341, 2.204, 14.753], [-7.551, 2.184, 14.807], [-1.182, 2.159, 14.873], [-10.966, 2.208, 14.95], [-9.248, 5.364, 15.615], [-2.776, 5.312, 15.653], [-5.926, 5.325, 15.634], [-12.658, 5.304, 15.741], [-4.357, 0.608, 16.665], [-7.534, 0.582, 16.654], [-10.948, 0.522, 16.69], [-1.216, 0.566, 16.708], [-2.818, 3.102, 16.634], [-5.909, 3.113, 16.609], [-9.198, 3.098, 16.632], [-12.694, 3.072, 16.657], [-4.374, 4.575, 17.697], [-7.57, 4.519, 17.613], [-10.928, 4.407, 17.619], [-1.194, 4.508, 17.696], [-2.814, 1.462, 18.463], [-5.953, 1.465, 18.418], [-9.21, 1.368, 18.36], [-12.63, 1.344, 18.429], [-4.404, 0.009, 19.499], [-7.538, -0.012, 19.419], [-10.887, -0.008, 19.358], [-1.227, 0.007, 19.46], [-2.844, 3.653, 19.48], [-5.952, 3.648, 19.453], [-9.165, 3.618, 19.348], [-12.653, 3.625, 19.365], [-4.407, 2.192, 20.581], [-7.595, 2.197, 20.42], [-10.9, 2.269, 20.272], [-1.157, 2.236, 20.448], [-2.79, 5.313, 21.316], [-6.025, 5.281, 21.292], [-9.253, 5.314, 21.082], [-12.559, 5.357, 21.09]]}, "structure_relaxed_in_r2scan": {"lattice_angstrom": [[0.0, 6.18, 0.0], [-13.11, 0.0, 0.0], [2.443, 0.415, 41.026]], "species": ["Ir", "Ir", "Ir", "Ir", "Ir", "Ir", "Ir", "Ir", "Si", "Si", "Si", "Si", "Si", "Si", "Si", "Si", "Ir", "Ir", "Ir", "Ir", "Ir", "Ir", "Ir", "Ir", "Al", "Al", "Al", "Al", "Al", "Sb", "Sb", "Sb", "Sb", "Sb", "Sb", "Al", "Al", "Al", "Al", "Al", "Al", "Sb", "Sb", "Sb", "Sb", "Sb", "Sb", "Al", "Al", "Al", "Al", "Al", "Al", "Sb", "Sb", "Sb", "Al", "Al", "Al", "Sb", "Sb", "Sb", "Al", "Al", "Al", "Sb", "Sb", "Sb", "Al", "Al", "Al", "Sb", "Sb", "Sb", "Al", "Al", "Al", "Sb", "Sb", "Sb", "Al", "Al", "Al", "Sb", "Sb", "Sb", "Al", "Sb", "Sb", "Sb", "Al", "Al", "Al", "Sb", "Al", "Sb", "Sb", "Al", "Ir", "Sb", "Sb", "Sb", "Al", "Al", "Al", "Si", "Si", "Ir", "Ir", "Ir", "Ir", "Ir", "Ir", "Ir", "Ir", "Si", "Si", "Si", "Si", "Si", "Si", "Si", "Si", "Ir", "Ir", "Ir", "Ir", "Ir", "Ir", "Ir", "Ir", "Si", "Si", "Si", "Si", "Si", "Si", "Si", "Si", "Ir", "Ir", "Ir", "Ir", "Ir", "Ir", "Ir", "Ir", "Si", "Si", "Si", "Si", "Si", "Si", "Si", "Si"], "cartesian_positions_angstrom": [[-1.809, 2.681, -18.965], [-11.692, 2.676, -18.916], [-0.154, 0.18, -18.887], [-3.517, 0.14, -18.789], [-10.148, 0.144, -18.763], [-5.211, 2.632, -18.718], [-6.936, 0.098, -18.671], [-8.572, 2.63, -18.736], [-0.218, 4.151, -17.962], [-3.465, 4.066, -17.892], [-10.194, 4.136, -17.77], [-6.872, 3.999, -17.615], [-1.821, 1.087, -17.174], [-11.795, 1.111, -17.063], [-5.088, 0.95, -16.851], [-8.621, 1.051, -16.822], [-1.748, 3.282, -16.23], [-11.921, 3.3, -16.107], [-0.291, 5.776, -16.056], [-4.837, 3.242, -16.01], [-6.908, 5.816, -15.947], [-3.233, 5.738, -16.015], [-8.767, 3.292, -15.979], [-10.362, 5.771, -15.924], [-6.799, 2.039, -15.015], [-0.305, 1.759, -14.907], [-3.25, 1.765, -14.875], [-10.372, 1.832, -14.762], [-11.906, 4.886, -14.153], [-5.06, 5.046, -14.195], [-8.636, 5.019, -14.071], [-1.743, 4.728, -14.054], [-2.092, 1.452, -12.186], [-6.556, 1.728, -12.118], [-10.786, 1.656, -12.024], [-12.829, 6.049, -12.007], [-4.442, 0.119, -11.834], [-8.636, 0.142, -11.672], [-2.135, 3.06, -9.968], [-10.897, 3.138, -9.81], [-6.527, 3.098, -9.832], [-4.33, 4.603, -9.807], [0.017, 4.634, -9.78], [-8.694, 4.622, -9.685], [-2.171, 1.579, -7.699], [-10.92, 1.549, -7.652], [-6.512, 1.542, -7.652], [-4.325, 6.176, -7.638], [-0.005, 6.196, -7.624], [-8.717, 0.045, -7.583], [-10.925, 3.09, -5.463], [-6.555, 3.09, -5.463], [-2.185, 3.09, -5.463], [-13.11, 4.635, -5.463], [-8.74, 4.635, -5.463], [-4.37, 4.635, -5.463], [-8.74, 0.0, -3.278], [-4.37, 0.0, -3.278], [-13.11, 0.0, -3.278], [-10.925, 1.545, -3.278], [-6.555, 1.545, -3.278], [-2.185, 1.545, -3.278], [-6.555, 3.09, -1.092], [-2.185, 3.09, -1.092], [-10.925, 3.09, -1.092], [-8.74, 4.635, -1.092], [-4.37, 4.635, -1.092], [0.0, 4.635, -1.092], [-4.37, 0.0, 1.092], [-13.11, 0.0, 1.092], [-8.74, 0.0, 1.092], [-6.555, 1.545, 1.092], [-2.185, 1.545, 1.092], [-10.925, 1.545, 1.092], [-2.185, 3.09, 3.278], [-10.925, 3.09, 3.278], [-6.555, 3.09, 3.278], [-4.37, 4.635, 3.278], [0.0, 4.635, 3.278], [-8.74, 4.635, 3.278], [-13.11, 0.0, 5.463], [-8.74, 0.0, 5.463], [-4.37, 0.0, 5.463], [-2.185, 1.545, 5.463], [-10.925, 1.545, 5.463], [-6.555, 1.545, 5.463], [-10.918, 3.277, 7.428], [-4.379, 4.504, 7.546], [-0.032, 4.701, 7.663], [-8.704, 4.712, 7.678], [-2.162, 3.038, 7.712], [-6.592, 3.016, 7.733], [-4.373, 6.113, 9.608], [-10.874, 2.491, 9.904], [-12.901, 0.044, 9.887], [-2.16, 1.43, 9.893], [-6.591, 1.404, 9.926], [-8.946, -0.023, 9.972], [-10.96, 0.441, 11.375], [-0.93, 4.553, 11.874], [-7.815, 4.453, 11.94], [-4.326, 4.496, 11.9], [-10.938, 4.246, 12.047], [-2.645, 1.494, 12.643], [-5.995, 1.462, 12.668], [-12.558, 1.365, 12.947], [-9.374, 1.234, 13.084], [-2.62, 3.683, 13.831], [-5.978, 3.68, 13.815], [-12.664, 3.561, 13.854], [-4.273, 6.19, 13.886], [-1.128, 6.153, 13.952], [-9.332, 3.532, 13.884], [-7.538, 6.146, 13.922], [-11.094, 6.038, 14.05], [-4.323, 2.232, 14.744], [-7.563, 2.21, 14.817], [-1.174, 2.149, 14.923], [-10.995, 2.19, 14.978], [-9.259, 5.351, 15.65], [-2.777, 5.296, 15.664], [-5.928, 5.319, 15.62], [-12.654, 5.29, 15.764], [-4.36, 0.619, 16.686], [-7.504, 0.603, 16.669], [-10.948, 0.53, 16.729], [-1.238, 0.562, 16.742], [-2.804, 3.103, 16.67], [-5.904, 3.123, 16.622], [-9.206, 3.08, 16.629], [-12.709, 3.046, 16.666], [-4.375, 4.592, 17.701], [-7.577, 4.532, 17.606], [-10.93, 4.41, 17.649], [-1.184, 4.519, 17.727], [-2.823, 1.481, 18.502], [-5.96, 1.489, 18.434], [-9.207, 1.381, 18.382], [-12.627, 1.348, 18.475], [-4.428, 0.015, 19.528], [-7.516, -0.02, 19.447], [-10.859, -0.03, 19.407], [-1.26, 0.002, 19.5], [-2.876, 3.67, 19.512], [-5.945, 3.655, 19.464], [-9.123, 3.631, 19.357], [-12.668, 3.648, 19.381], [-4.416, 2.19, 20.611], [-7.591, 2.178, 20.434], [-10.886, 2.269, 20.293], [-1.166, 2.243, 20.47], [-2.815, 5.319, 21.354], [-6.04, 5.262, 21.31], [-9.236, 5.3, 21.101], [-12.548, 5.377, 21.114]]}}, {"contact_face": "(100)", "contact_strains_percent": [4.6, -5.0], "area_angstrom2": 81.0, "formula": "Al41Ir40Sb39Si34", "electron_barrier_eV": 0.58, "hole_barrier_eV": 0.99, "interface_energy_J_per_m2": 0.99, "rough_electron_barriers_at_the_semiconductors_upper_and_lower_faces_from_the_field_in_its_middle_eV": [0.46, 0.7], "k_mesh": [4, 2, 1], "largest_force_eV_per_angstrom": 0.048, "relaxation_settled": true, "thickest_mixed_layer_angstrom": 0.0, "contact_atoms": 74, "contact_atoms_over_3.6_angstrom_from_the_semiconductors": 48, "structure_from_the_learned_potential": {"lattice_angstrom": [[0.0, 6.18, 0.0], [-13.11, 0.0, 0.0], [-3.659, 1.535, 41.18]], "species": ["Si", "Si", "Si", "Si", "Si", "Si", "Si", "Si", "Ir", "Ir", "Ir", "Ir", "Ir", "Ir", "Ir", "Ir", "Si", "Si", "Al", "Sb", "Al", "Al", "Sb", "Sb", "Al", "Sb", "Sb", "Al", "Sb", "Al", "Sb", "Al", "Sb", "Al", "Al", "Sb", "Al", "Al", "Al", "Sb", "Sb", "Sb", "Al", "Al", "Al", "Sb", "Sb", "Sb", "Al", "Al", "Al", "Sb", "Sb", "Sb", "Al", "Al", "Al", "Sb", "Sb", "Sb", "Al", "Al", "Al", "Sb", "Sb", "Sb", "Al", "Al", "Al", "Sb", "Sb", "Sb", "Al", "Al", "Sb", "Al", "Sb", "Sb", "Al", "Al", "Sb", "Sb", "Sb", "Al", "Al", "Sb", "Sb", "Al", "Al", "Sb", "Sb", "Sb", "Al", "Al", "Sb", "Al", "Al", "Al", "Ir", "Ir", "Ir", "Ir", "Ir", "Ir", "Ir", "Ir", "Si", "Si", "Si", "Si", "Si", "Si", "Si", "Si", "Ir", "Ir", "Ir", "Ir", "Ir", "Ir", "Ir", "Ir", "Si", "Si", "Si", "Si", "Si", "Si", "Si", "Si", "Ir", "Ir", "Ir", "Ir", "Ir", "Ir", "Ir", "Ir", "Si", "Si", "Si", "Si", "Si", "Si", "Si", "Si", "Ir", "Ir", "Ir", "Ir", "Ir", "Ir", "Ir", "Ir"], "cartesian_positions_angstrom": [[-1.782, 3.234, -15.601], [-1.794, 0.144, -15.601], [-8.333, 3.259, -15.572], [-8.372, 0.137, -15.565], [-5.019, 4.833, -14.907], [-5.052, 1.651, -14.867], [-11.603, 4.816, -14.849], [-11.546, 1.7, -14.824], [-9.345, 4.746, -13.892], [-2.696, 4.771, -13.898], [-0.045, 0.208, -13.861], [-0.021, 3.227, -13.824], [-6.544, 3.287, -13.817], [-6.597, 0.126, -13.821], [-2.822, 1.662, -13.832], [-9.291, 1.754, -13.8], [-4.303, 3.278, -12.969], [-10.889, 3.236, -12.711], [-4.347, -0.012, -12.612], [-10.86, 0.138, -12.274], [-7.694, 4.846, -12.097], [-0.937, 4.863, -12.102], [-1.124, 1.764, -11.876], [-7.427, 1.704, -11.856], [-10.933, 3.245, -10.136], [-4.4, 4.614, -10.074], [-8.678, 4.66, -9.65], [-2.144, 3.119, -9.65], [-0.039, 4.686, -9.621], [-6.58, 3.068, -9.605], [-10.914, 1.674, -7.802], [-4.368, 6.029, -7.724], [-2.254, 1.474, -7.602], [-8.776, 0.101, -7.566], [-13.073, 0.13, -7.56], [-6.487, 1.443, -7.558], [-10.925, 3.09, -5.463], [-6.555, 3.09, -5.463], [-2.185, 3.09, -5.463], [-13.11, 4.635, -5.463], [-8.74, 4.635, -5.463], [-4.37, 4.635, -5.463], [-8.74, 0.0, -3.278], [-4.37, 0.0, -3.278], [-13.11, 0.0, -3.278], [-10.925, 1.545, -3.278], [-6.555, 1.545, -3.278], [-2.185, 1.545, -3.278], [-6.555, 3.09, -1.092], [-2.185, 3.09, -1.092], [-10.925, 3.09, -1.092], [-8.74, 4.635, -1.092], [-4.37, 4.635, -1.092], [0.0, 4.635, -1.092], [-4.37, 0.0, 1.092], [-13.11, 0.0, 1.092], [-8.74, 0.0, 1.092], [-6.555, 1.545, 1.092], [-2.185, 1.545, 1.092], [-10.925, 1.545, 1.092], [-2.185, 3.09, 3.278], [-10.925, 3.09, 3.278], [-6.555, 3.09, 3.278], [-4.37, 4.635, 3.278], [0.0, 4.635, 3.278], [-8.74, 4.635, 3.278], [-13.11, 0.0, 5.463], [-8.74, 0.0, 5.463], [-4.37, 0.0, 5.463], [-2.185, 1.545, 5.463], [-10.925, 1.545, 5.463], [-6.555, 1.545, 5.463], [-6.58, 3.098, 7.614], [-10.915, 3.085, 7.632], [-4.373, 4.627, 7.645], [-2.183, 3.098, 7.649], [0.005, 4.639, 7.66], [-8.751, 4.629, 7.666], [-4.408, 0.081, 9.746], [-13.094, 0.12, 9.749], [-6.646, 1.474, 9.751], [-10.841, 1.504, 9.81], [-2.206, 1.588, 9.887], [-8.747, 6.027, 9.938], [-6.521, 3.03, 11.856], [-13.04, 4.74, 11.866], [-4.47, 4.704, 11.882], [-10.97, 3.103, 11.906], [-2.186, 3.327, 11.939], [-8.694, 4.59, 12.326], [-5.678, 1.705, 14.151], [-11.921, 1.727, 14.174], [-12.166, 4.866, 14.393], [-5.363, 4.862, 14.401], [-2.18, 3.216, 14.663], [-8.75, 0.033, 14.958], [-8.743, 3.287, 15.024], [-2.138, 0.106, 15.167], [-3.782, 1.686, 16.11], [-6.489, 0.132, 16.113], [-6.46, 3.292, 16.124], [-13.003, 3.221, 16.138], [-10.27, 1.672, 16.15], [-13.013, 0.216, 16.165], [-10.396, 4.784, 16.19], [-3.734, 4.764, 16.221], [-8.027, 1.698, 17.127], [-8.066, 4.789, 17.153], [-1.495, 1.722, 17.18], [-1.434, 4.78, 17.214], [-4.717, 0.124, 17.869], [-11.262, 3.232, 17.89], [-4.721, 3.243, 17.884], [-11.253, 0.143, 17.91], [-3.178, 1.689, 18.931], [-9.709, 1.694, 18.952], [-6.976, 0.139, 18.92], [-6.98, 3.243, 18.939], [-0.425, 3.237, 18.96], [-9.701, 4.775, 18.985], [-0.419, 0.154, 18.958], [-3.143, 4.777, 18.997], [-5.454, 1.688, 19.978], [-11.986, 1.692, 20.001], [-5.44, 4.781, 19.99], [-11.991, 4.784, 20.004], [-2.163, 3.236, 20.693], [-8.713, 3.234, 20.685], [-2.159, 0.145, 20.687], [-8.711, 0.144, 20.681], [-3.701, 1.692, 21.719], [-10.253, 1.693, 21.745], [-3.714, 4.782, 21.755], [-10.262, 4.78, 21.759], [-6.451, 3.234, 21.745], [-13.007, 3.239, 21.76], [-6.445, 0.145, 21.72], [-12.998, 0.148, 21.738], [-7.999, 1.687, 22.788], [-1.444, 1.689, 22.8], [-8.002, 4.776, 22.791], [-1.451, 4.783, 22.8], [-4.715, 3.237, 23.488], [-11.279, 3.241, 23.509], [-4.715, 0.142, 23.483], [-11.29, 0.141, 23.495], [-3.193, 1.694, 24.522], [-9.755, 1.688, 24.536], [-3.182, 4.783, 24.549], [-9.739, 4.788, 24.549], [-7.005, 3.228, 24.535], [-0.446, 3.243, 24.556], [-7.016, 0.135, 24.49], [-0.476, 0.141, 24.502]]}, "structure_relaxed_in_r2scan": {"lattice_angstrom": [[0.0, 6.18, 0.0], [-13.11, 0.0, 0.0], [-3.633, 1.53, 41.124]], "species": ["Si", "Si", "Si", "Si", "Si", "Si", "Si", "Si", "Ir", "Ir", "Ir", "Ir", "Ir", "Ir", "Ir", "Ir", "Si", "Si", "Al", "Sb", "Al", "Al", "Sb", "Sb", "Al", "Sb", "Sb", "Al", "Sb", "Al", "Sb", "Al", "Sb", "Al", "Al", "Sb", "Al", "Al", "Al", "Sb", "Sb", "Sb", "Al", "Al", "Al", "Sb", "Sb", "Sb", "Al", "Al", "Al", "Sb", "Sb", "Sb", "Al", "Al", "Al", "Sb", "Sb", "Sb", "Al", "Al", "Al", "Sb", "Sb", "Sb", "Al", "Al", "Al", "Sb", "Sb", "Sb", "Al", "Al", "Sb", "Al", "Sb", "Sb", "Al", "Al", "Sb", "Sb", "Sb", "Al", "Al", "Sb", "Sb", "Al", "Al", "Sb", "Sb", "Sb", "Al", "Al", "Sb", "Al", "Al", "Al", "Ir", "Ir", "Ir", "Ir", "Ir", "Ir", "Ir", "Ir", "Si", "Si", "Si", "Si", "Si", "Si", "Si", "Si", "Ir", "Ir", "Ir", "Ir", "Ir", "Ir", "Ir", "Ir", "Si", "Si", "Si", "Si", "Si", "Si", "Si", "Si", "Ir", "Ir", "Ir", "Ir", "Ir", "Ir", "Ir", "Ir", "Si", "Si", "Si", "Si", "Si", "Si", "Si", "Si", "Ir", "Ir", "Ir", "Ir", "Ir", "Ir", "Ir", "Ir"], "cartesian_positions_angstrom": [[-1.805, 3.249, -15.58], [-1.8, 0.155, -15.594], [-8.356, 3.263, -15.559], [-8.385, 0.149, -15.566], [-5.038, 4.848, -14.88], [-5.062, 1.666, -14.853], [-11.64, 4.818, -14.831], [-11.558, 1.701, -14.818], [-9.38, 4.753, -13.902], [-2.746, 4.8, -13.904], [-0.055, 0.226, -13.869], [-0.021, 3.209, -13.827], [-6.535, 3.276, -13.801], [-6.597, 0.165, -13.809], [-2.85, 1.666, -13.821], [-9.314, 1.733, -13.801], [-4.293, 3.29, -12.952], [-10.897, 3.24, -12.711], [-4.354, 0.014, -12.619], [-10.881, 0.14, -12.28], [-7.696, 4.856, -12.137], [-0.937, 4.853, -12.146], [-1.1, 1.752, -11.871], [-7.436, 1.717, -11.853], [-10.946, 3.242, -10.165], [-4.399, 4.622, -10.07], [-8.677, 4.661, -9.675], [-2.154, 3.129, -9.634], [-0.047, 4.686, -9.648], [-6.568, 3.083, -9.58], [-10.905, 1.69, -7.804], [-4.364, 6.021, -7.721], [-2.25, 1.472, -7.59], [-8.772, 0.096, -7.58], [-13.063, 0.127, -7.575], [-6.486, 1.441, -7.546], [-10.925, 3.09, -5.463], [-6.555, 3.09, -5.463], [-2.185, 3.09, -5.463], [-13.11, 4.635, -5.463], [-8.74, 4.635, -5.463], [-4.37, 4.635, -5.463], [-8.74, 0.0, -3.278], [-4.37, 0.0, -3.278], [-13.11, 0.0, -3.278], [-10.925, 1.545, -3.278], [-6.555, 1.545, -3.278], [-2.185, 1.545, -3.278], [-6.555, 3.09, -1.092], [-2.185, 3.09, -1.092], [-10.925, 3.09, -1.092], [-8.74, 4.635, -1.092], [-4.37, 4.635, -1.092], [0.0, 4.635, -1.092], [-4.37, 0.0, 1.092], [-13.11, 0.0, 1.092], [-8.74, 0.0, 1.092], [-6.555, 1.545, 1.092], [-2.185, 1.545, 1.092], [-10.925, 1.545, 1.092], [-2.185, 3.09, 3.278], [-10.925, 3.09, 3.278], [-6.555, 3.09, 3.278], [-4.37, 4.635, 3.278], [0.0, 4.635, 3.278], [-8.74, 4.635, 3.278], [-13.11, 0.0, 5.463], [-8.74, 0.0, 5.463], [-4.37, 0.0, 5.463], [-2.185, 1.545, 5.463], [-10.925, 1.545, 5.463], [-6.555, 1.545, 5.463], [-6.579, 3.101, 7.619], [-10.931, 3.088, 7.641], [-4.378, 4.639, 7.654], [-2.196, 3.094, 7.67], [-0.012, 4.652, 7.667], [-8.761, 4.621, 7.638], [-4.424, 0.07, 9.79], [-13.104, 0.123, 9.786], [-6.656, 1.483, 9.741], [-10.854, 1.522, 9.812], [-2.226, 1.601, 9.918], [-8.759, 6.037, 9.895], [-6.621, 3.035, 11.861], [-13.051, 4.736, 11.898], [-4.53, 4.684, 11.93], [-10.956, 3.135, 11.913], [-2.204, 3.331, 11.993], [-8.732, 4.683, 12.274], [-5.74, 1.721, 14.165], [-11.894, 1.717, 14.171], [-12.18, 4.861, 14.456], [-5.368, 4.872, 14.472], [-2.156, 3.168, 14.7], [-8.764, 0.046, 14.983], [-8.755, 3.295, 15.078], [-2.14, 0.108, 15.161], [-3.784, 1.657, 16.16], [-6.503, 0.151, 16.119], [-6.489, 3.297, 16.14], [-13.002, 3.167, 16.15], [-10.245, 1.678, 16.169], [-13.028, 0.214, 16.193], [-10.362, 4.78, 16.218], [-3.693, 4.739, 16.242], [-8.014, 1.708, 17.132], [-8.061, 4.81, 17.16], [-1.486, 1.7, 17.209], [-1.386, 4.772, 17.201], [-4.698, 0.12, 17.874], [-11.249, 3.234, 17.895], [-4.71, 3.241, 17.9], [-11.241, 0.146, 17.908], [-3.171, 1.691, 18.943], [-9.693, 1.694, 18.955], [-6.972, 0.14, 18.91], [-6.968, 3.253, 18.936], [-0.419, 3.23, 18.956], [-9.694, 4.778, 18.994], [-0.416, 0.158, 18.966], [-3.123, 4.771, 18.997], [-5.45, 1.691, 19.957], [-11.975, 1.693, 19.978], [-5.424, 4.787, 19.966], [-11.983, 4.784, 19.98], [-2.156, 3.237, 20.693], [-8.708, 3.239, 20.688], [-2.156, 0.142, 20.692], [-8.706, 0.145, 20.682], [-3.701, 1.691, 21.708], [-10.253, 1.693, 21.735], [-3.711, 4.779, 21.742], [-10.261, 4.78, 21.753], [-6.441, 3.239, 21.722], [-12.996, 3.237, 21.736], [-6.429, 0.144, 21.691], [-12.984, 0.144, 21.719], [-7.981, 1.689, 22.751], [-1.426, 1.688, 22.761], [-7.987, 4.784, 22.762], [-1.434, 4.784, 22.765], [-4.704, 3.24, 23.474], [-11.263, 3.243, 23.49], [-4.701, 0.144, 23.47], [-11.28, 0.144, 23.483], [-3.163, 1.7, 24.484], [-9.729, 1.688, 24.51], [-3.161, 4.777, 24.513], [-9.722, 4.79, 24.528], [-6.988, 3.23, 24.502], [-0.427, 3.244, 24.514], [-7.0, 0.146, 24.447], [-0.464, 0.142, 24.461]]}}], "notes_on_the_results": {"notes": ["the search could add or remove atoms at the chemical potentials given, as if from a reservoir, and the interface energy includes what that gained; had the two crystals been their only source, with pure elements left over, the same cells would give 1.27 J/m², or less if those elements reacted in turn", "the learned potential has this contact's own cell up to 5% from r²SCAN's, so its choice of cells, and the strain energy that the interface energy rests on, are less sure"]}, "run_times": ["structure search with the learned potential PET-MAD, 4 runs (113 to 155 atoms): 643 to 1,040 s each on 16 vCPUs (AMD EPYC, Intel Xeon).", "r²SCAN relaxation in our DFT code, 3 runs (154 to 155 atoms): 192 to 386 s each on 16 vCPUs (AMD EPYC).", "r²SCAN single point in our DFT code (154 atoms): 659 s on 16 vCPUs (AMD EPYC).", "r²SCAN single point in our DFT code, 2 runs (154 to 155 atoms): 177 to 179 s each on 16 vCPUs (AMD EPYC)."]}